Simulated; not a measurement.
{"material": "amorphous Si₁₈Se₈₂", "family": "selector and phase-change alloys", "design": {"base": "Se", "second": "Si", "second_percent": 18, "third": null, "third_percent": 0, "fourth": null, "fourth_percent": 0}, "nominal_atomic_percent": {"Se": 82.0, "Si": 18.0}, "method": "One cell of this glass, which learned potentials quenched from the melt and DFT then relaxed. One cell's values scatter about the glass's. The melts were cooled under a load, which was chosen to bring six trial glasses near their measured densities. So fast a quench leaves more disorder than a real glass has, and the composition may really crystallise or unmix. VASP then calculated the cells in r²SCAN+rVV10 at one k-point, without spin. A cell counts as relaxed if no force is over 0.15 eV/Å. A learned potential proposes how the ions follow a strain or a field, and directions in which it slides are pinned. That can leave one cell's modulus a fifth too high. The moduli are Voigt's averages, an upper bound. Neighbours are counted within 0.4 Å of the sum of their covalent radii but not across four-membered rings, and their means are over the atoms. The mean bond length averages each kind of bond's median. The formation energy is from the elements' crystals and molecules, whose runs had their own cutoff and k-meshes, with no correction. The electrons' responses are plain r²SCAN's. The spectrum is of independent electrons on a finer mesh, with the empty bands raised by HSE06's shift. Tauc's line is fitted where α is 100,000 to 400,000 per cm. The index is at 1550 nm, from that spectrum alone. The index leaves out the defects' absorption, below the Tauc gap or under 0.25 eV in r²SCAN. A nearly gapless cell's index can be a fifth from the others'.", "check_against_measurements": {"summary": "Against measurements on chalcogenide films and glasses, this method's mean error, and its root-mean-square error in a change, were: density 3% low and 4% (32 cases, and 1 with no value); Young's modulus 14% low and 20% (32 cases); index 7% high and 11% (18 cases); dielectric constant κ 4% high and 24% (8 cases, and 2 with no value); Tauc gap 22% low and 29% (27 cases). Over amorphous materials of all sorts, they were 1% high and 2% for 50 bond lengths, and 1% high and 13% for 53 coordination numbers. Between like materials the Tauc gap did no better than predicting no change. There were too few cases to judge dielectric constant κ. No formation energy or thermal conductivity was compared.", "properties": {"density": {"bar": "met", "least_change_taken_as_resolved": "10%"}, "Young's modulus": {"bar": "missed, with an error in a change of 20%, against a bar of 13% and 44% for predicting no change", "least_change_taken_as_resolved": "22%"}, "refractive index": {"bar": "missed, with an error in a change of 11%, against a bar of 3.5% and 22% for predicting no change", "least_change_taken_as_resolved": "13%"}, "mean bond length": {"bar": "missed, with an error in a change of 2.7% among films, against a bar of 2% and 22% for predicting no change", "least_change_taken_as_resolved": "4%"}, "mean coordination number": {"bar": "missed, with an error in a change of 13% (15% among films), against a bar of 10% and 69% for predicting no change", "least_change_taken_as_resolved": "17%"}}, "failed": {"Tauc gap, between like materials": "an error in a change of 29%, against a bar of 9% and 24% for predicting no change"}}, "atoms_in_the_cell": {"Se": 82, "Si": 18}, "density_g_per_cm3": 3.794, "youngs_modulus_gpa": 11.33, "mean_coordination": 2.36, "mean_bond_length_angstrom": 2.325, "formation_energy_ev_per_atom": -0.17, "static_dielectric_constant": 7.351, "refractive_index": 2.38, "tauc_gap_ev": 1.479, "bulk_modulus_gpa": 10.626, "shear_modulus_gpa": 4.284, "electronic_dielectric_constant": 5.68, "hse06_gap_between_levels_at_gamma_ev": 1.616, "failures": [], "structure_from_the_learned_potential": {"cubic_cell_side_angstrom": 14.48, "positions_angstrom": {"Se": [[7.168, 8.732, 6.099], [5.148, 7.5, 0.628], [5.8, 1.925, 9.337], [5.686, 8.296, 2.708], [12.436, 3.942, 11.225], [4.969, 6.932, 11.644], [4.891, 8.086, 8.268], [0.059, 13.836, 11.479], [9.822, 4.848, 2.72], [3.751, 12.09, 2.349], [12.017, 1.053, 13.13], [10.12, 5.52, 8.728], [1.122, 9.768, 9.271], [3.472, 7.142, 9.89], [12.993, 4.173, 0.552], [7.861, 10.961, 14.112], [10.191, 5.887, 14.142], [0.986, 10.521, 5.81], [10.198, 13.998, 5.336], [7.707, 2.124, 2.8], [4.025, 0.542, 5.23], [13.509, 8.248, 0.899], [5.674, 10.082, 9.239], [3.122, 10.083, 12.242], [10.172, 8.801, 12.739], [12.699, 11.814, 7.928], [5.393, 4.079, 13.661], [2.183, 9.683, 14.35], [0.541, 7.282, 11.933], [6.532, 5.431, 0.685], [4.153, 0.835, 0.458], [11.708, 0.681, 9.32], [8.402, 14.046, 8.37], [4.052, 12.786, 5.865], [6.099, 0.363, 11.144], [2.864, 3.662, 5.684], [2.183, 8.517, 3.061], [9.43, 13.259, 11.825], [3.699, 2.666, 1.91], [3.477, 12.429, 12.244], [12.061, 8.619, 9.702], [0.377, 2.34, 9.067], [6.097, 4.853, 11.56], [0.508, 13.188, 0.701], [10.484, 10.181, 4.57], [7.65, 9.655, 10.445], [12.848, 4.502, 6.56], [1.078, 2.771, 13.09], [6.655, 5.193, 4.716], [1.991, 5.844, 0.513], [3.415, 5.883, 5.429], [5.398, 13.76, 1.578], [4.629, 13.123, 8.151], [13.289, 7.91, 4.396], [1.906, 13.348, 2.691], [11.202, 6.735, 12.144], [8.858, 3.36, 1.049], [6.667, 9.556, 12.596], [8.066, 8.622, 2.46], [9.058, 2.423, 10.951], [1.388, 2.65, 2.417], [7.408, 11.912, 4.411], [12.238, 0.863, 2.349], [7.815, 5.86, 8.234], [9.387, 2.925, 6.061], [2.207, 13.256, 10.514], [2.765, 1.897, 9.043], [7.583, 13.152, 13.39], [6.311, 1.005, 5.705], [11.561, 11.978, 0.671], [1.632, 6.937, 6.594], [8.358, 7.461, 13.587], [12.79, 8.186, 7.426], [13.183, 12.35, 3.949], [13.47, 10.406, 12.422], [14.159, 5.868, 3.524], [9.597, 12.741, 1.76], [3.321, 3.896, 8.049], [10.084, 6.545, 5.262], [14.461, 13.398, 7.724], [13.548, 1.127, 5.801], [12.949, 3.138, 4.644]], "Si": [[13.284, 2.965, 13.123], [0.776, 3.893, 0.581], [8.405, 3.802, 4.182], [13.034, 13.248, 1.857], [11.272, 1.968, 11.166], [0.965, 8.414, 4.988], [9.649, 12.233, 4.004], [6.283, 0.239, 7.865], [8.309, 0.277, 10.552], [0.209, 8.862, 13.559], [13.963, 0.313, 9.505], [14.117, 10.055, 7.599], [10.599, 4.766, 6.649], [14.067, 8.983, 10.742], [7.918, 6.576, 6.029], [12.249, 14.362, 4.417], [8.244, 9.781, 4.379], [0.735, 7.107, 1.924]]}}, "structure_relaxed_by_dft": {"cubic_cell_side_angstrom": 14.511, "positions_angstrom": {"Se": [[7.214, 8.774, 6.005], [5.163, 7.346, 0.576], [5.736, 1.922, 9.418], [5.746, 8.207, 2.616], [12.417, 3.924, 11.298], [4.966, 6.932, 11.729], [5.014, 8.267, 8.333], [14.488, 13.921, 11.519], [9.781, 4.789, 2.704], [3.729, 12.109, 2.378], [11.957, 1.024, 13.154], [10.201, 5.547, 8.719], [1.136, 9.904, 9.339], [3.546, 7.348, 9.952], [12.999, 4.142, 0.6], [7.835, 11.007, 14.141], [10.225, 5.751, 14.117], [1.0, 10.535, 5.814], [10.224, 14.002, 5.314], [7.699, 2.045, 2.871], [3.926, 0.579, 5.29], [13.582, 8.218, 0.913], [5.963, 10.199, 9.269], [3.288, 10.284, 12.437], [10.126, 8.712, 12.811], [12.822, 11.974, 7.847], [5.453, 3.987, 13.593], [2.235, 9.691, 14.451], [0.558, 7.364, 11.933], [6.623, 5.296, 0.652], [4.024, 0.793, 0.437], [11.722, 0.704, 9.309], [8.374, 14.125, 8.326], [4.03, 12.85, 5.877], [6.084, 0.287, 11.165], [2.788, 3.648, 5.695], [2.23, 8.484, 3.072], [9.412, 13.282, 11.826], [3.687, 2.615, 1.931], [3.392, 12.636, 12.498], [12.064, 8.865, 9.79], [0.345, 2.405, 9.083], [6.114, 4.845, 11.541], [0.504, 13.182, 0.676], [10.498, 10.229, 4.398], [7.856, 9.569, 10.537], [12.881, 4.496, 6.533], [1.033, 2.699, 13.166], [6.664, 5.174, 4.788], [2.021, 5.76, 0.571], [3.451, 5.838, 5.415], [5.355, 13.767, 1.484], [4.591, 13.164, 8.167], [13.349, 7.917, 4.435], [1.882, 13.369, 2.686], [11.184, 6.679, 12.142], [8.819, 3.24, 1.066], [6.759, 9.506, 12.628], [8.112, 8.654, 2.318], [9.045, 2.419, 10.926], [1.389, 2.592, 2.462], [7.396, 11.931, 4.333], [12.237, 0.834, 2.313], [7.916, 6.038, 8.266], [9.408, 2.926, 6.096], [2.186, 13.367, 10.663], [2.743, 1.978, 9.172], [7.557, 13.188, 13.368], [6.205, 1.096, 5.745], [11.53, 11.992, 0.644], [1.791, 7.03, 6.618], [8.33, 7.28, 13.655], [12.768, 8.318, 7.543], [13.248, 12.371, 3.91], [13.56, 10.484, 12.547], [14.194, 5.86, 3.585], [9.617, 12.872, 1.701], [3.358, 3.896, 8.048], [10.108, 6.511, 5.206], [0.121, 13.497, 7.781], [13.605, 1.105, 5.768], [12.97, 3.109, 4.636]], "Si": [[13.258, 2.923, 13.19], [0.754, 3.84, 0.619], [8.396, 3.766, 4.202], [13.047, 13.25, 1.814], [11.256, 1.954, 11.176], [0.997, 8.422, 4.996], [9.635, 12.288, 3.933], [6.221, 0.283, 7.892], [8.288, 0.271, 10.532], [0.262, 8.882, 13.619], [13.983, 0.374, 9.529], [14.171, 10.139, 7.633], [10.619, 4.764, 6.637], [14.1, 9.111, 10.806], [7.96, 6.606, 6.011], [12.277, 14.374, 4.387], [8.254, 9.797, 4.248], [0.757, 7.064, 1.957]]}}, "run_times": ["melt and quench on a learned NEP in LAMMPS, and an anneal on PET-MAD-S 1.6, 6 runs (100 atoms): 1,277 to 1,557 s each on 4 vCPUs (AMD EPYC).", "r²SCAN+rVV10 relaxation in VASP, 6 runs (100 atoms): 349 to 2,052 s each on 16 vCPUs (AMD EPYC, Intel Xeon).", "r²SCAN response to a field in VASP, 4 runs (100 atoms): 1,764 to 2,691 s each on 16 vCPUs (AMD EPYC).", "r²SCAN+rVV10 force constants in VASP, 4 runs (100 atoms): 453 to 667 s each on 16 vCPUs (AMD EPYC, Intel Xeon).", "r²SCAN+rVV10 elastic constants in VASP, 6 runs (100 atoms): 716 to 1,520 s each on 16 vCPUs (AMD EPYC).", "HSE06 levels in VASP, 4 runs (100 atoms): 195 to 295 s each on 16 vCPUs (AMD EPYC).", "r²SCAN optical spectrum in VASP, 4 runs (100 atoms): 417 to 703 s each on 16 vCPUs (AMD EPYC)."]}